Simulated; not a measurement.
{"formula": "K2MoCl4F2", "space_group": "P-1", "property": "magnetic ground state among collinear orders", "method": {"name": "r²SCAN+U (U = 2.7 eV on Mo)", "program": "dft", "known_error": "On oxides and halides with a U in our tests, it told rightly whether a magnet has a net moment or is an antiferromagnet in 158 of 184, missed measured ordered moments by 0.3 μB on average, and gave an order to 10 of 11 that really have none. Its competing phases and elements may have used any of our builds. Put on one zero, their energies agreed within 0.13 meV per atom in nine of ten, but about one magnetic run in fifty ended in another state."}, "notes": ["The moments are spins alone, and a site's is that within a sphere whose radius is about 0.4 of its atom's shortest bond. That holds only a third to three quarters of a 4d or 5d ion's spin.", "The gap in r²SCAN+U may be too narrow, but a U on Mo or W can also open a gap in a crystal that is really a metal.", "With a U, an order of the d orbitals can distort a crystal far more than it really does."], "caution": "Some of these results are doubtful; see the notes after them.", "values": {"magnetic_order": "antiferromagnetic", "kind_of_order_is_decided_in_this_method": true, "net_moment_μB_per_formula_unit": 0.0, "site_moments_μB": {"Mo": [1.06, -1.06]}, "list_of_orders": [{"order": "the ground state's order (spins opposed in none of the Mo–Mo pairs at 5.61 Å, none at 6.42 Å and all at 6.46 Å)", "energy_meV_per_magnetic_atom": -0.9}, {"order": "spins opposed in none of the Mo–Mo pairs at 5.61 Å, all at 6.42 Å and none at 6.46 Å", "energy_meV_per_magnetic_atom": -0.7}, {"order": "spins opposed in none of the Mo–Mo pairs at 5.61 Å, all at 6.42 Å and all at 6.46 Å", "energy_meV_per_magnetic_atom": -0.2}, {"order": "parallel spins", "energy_meV_per_magnetic_atom": 0}, {"order": "spins opposed in all of the Mo–Mo pairs at 5.61 Å, none at 6.42 Å and all at 6.46 Å", "energy_meV_per_magnetic_atom": 0.2}]}, "structure": {"cell": {"a": 5.614, "b": 6.421, "c": 6.46, "alpha": 66.29, "beta": 78.23, "gamma": 84.88}, "sites": [["K", "2i", 0.338, 0.2873, 0.371], ["Mo", "1a", 0, 0, 0], ["Cl", "2i", 0.1947, 0.8152, 0.3363], ["Cl", "2i", 0.2127, 0.3444, 0.8907], ["F", "2i", 0.2608, 0.9077, 0.8063]], "relaxed_in": "r²SCAN+U (U = 2.7 eV on Mo)", "starting_structure": "a calculated one from the Alexandria database"}, "ground_state": {"method": "r²SCAN+U", "program": "dft", "energy_above_hull_meV_per_atom": 10}, "notes_on_the_results": {"notes": ["By their coarse meshes of k-points, the list's energies can be several meV off.", "The crystal's relaxation began in space group C2/m with 9 atoms in the primitive cell, and didn't keep that symmetry.", "Spins are parallel out to 6.42 Å, and opposed in all of the Mo–Mo pairs at 6.46 Å and in all at 7.04 Å. The spins form alternating (001) layers, 5.8 Å apart.", "This is the lowest state found from 13 collinear starts. The list's distances and energies, per Mo, are from rougher runs with fewer k-points, on the structure relaxed from parallel spins. With the full k-points, and relaxed only where that promised a gain, this state lies 0.9 meV per Mo below parallel spins. Relaxing this order promised next to no gain, so its structure is the one to which the parallel start relaxed. The list leaves out further states, from +0.3 up.", "The electrons with a U may settle in several states, and this is the lowest that a search found in this cell. The orbitals with a U have less symmetry than the starting structure, and the atoms were free to follow."]}}